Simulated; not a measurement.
{"series": "Core levels after adsorption of compounds of Ru on bare Mo(110)", "what_changes": "the ligands", "about": "These values are gathered from the members' own records, and the series may have further members that aren't given here. A pair of members is compared in the methods that have both. The methods disagree on it if two put it in opposite orders, each by more than any stated margin, and it's otherwise too close to tell if one is within that margin. Signs are counted likewise. A percentage is null where the mean size is within the margin. Agreement between methods doesn't show that they're right.", "quantities": [{"quantity": "Ru 3d5/2 binding energy from the Fermi level, in eV", "methods_and_checks": ["Plane-wave PAW DFT in VASP 6.6.1, as the difference of total energies with and without a core hole, corrected on a surface for the hole's periodic images. Each functional takes the same structure, which r²SCAN+rVV10 in our DFT code relaxed, mostly from a learned potential's proposal. Each element's binding energies are tied to one measured line, so the functionals' agreement on their size shows little, and it's their changes between members that test them. The runs have a frozen core, and on our test molecules r²SCAN's 2p shifts of Al, Si, P and S were on average 6 to 7% larger than all-electron PySCF's, by up to 0.6 eV, and some metals' were off by as large a share or more. A small shift whose initial- and final-state parts nearly cancel can be off by a larger one. A member with unlike atoms of an element gives the sort that its note names. Unless the quantity names an element, that atom can be of another element from one member to the next, as the one that binds comes first. Outside metals each face has its own zero, its vacuum level, so a change of binding energy between faces includes that of their potentials, and spectra wouldn't show it as it stands. Members can differ in their site and coverage, and their own records have the known errors."], "members": [{"member": "RuO4", "note": "3d5/2 of Ru in RuO4, bonded to 4 O; its own record has a doubt; its sort is unchecked against measurements", "r²SCAN": 281.05, "RPBE": 280.78, "PBEsol": 280.74}, {"member": "RuCp2", "note": "3d5/2 of Ru in RuCp2, bonded to 6 C, and to 4 Mo of the surface; its own record has a doubt; its sort is unchecked against measurements", "r²SCAN": 279.77, "RPBE": 279.76, "PBEsol": 279.75}, {"member": "Ru(chd)(CO)3", "note": "3d5/2 of Ru in Ru(chd)(CO)3, bonded to 7 C, and to Mo of the surface; its sort is unchecked against measurements", "r²SCAN": 280.69, "RPBE": 280.66, "PBEsol": 280.59}, {"member": "RuCpEt(CO)2", "note": "3d5/2 of Ru in RuCpEt(CO)2, bonded to 8 C, and to Mo of the surface; its sort is unchecked against measurements", "r²SCAN": 280.58, "RPBE": 280.54, "PBEsol": 280.5}, {"member": "Ru(dmbd)(CO)3", "note": "3d5/2 of Ru in Ru(dmbd)(CO)3, bonded to 7 C, and to Mo of the surface; its sort is unchecked against measurements", "r²SCAN": 280.68, "RPBE": 280.65, "PBEsol": 280.58}, {"member": "Ru(C6H6)(chd)", "note": "3d5/2 of Ru in Ru(C6H6)(chd), bonded to 5 C, and to 4 Mo of the surface; its own record has a doubt; its sort is unchecked against measurements", "r²SCAN": 279.61, "RPBE": 279.62, "PBEsol": 279.61}, {"member": "Ru(EtCp)2", "note": "3d5/2 of Ru in Ru(EtCp)2, bonded to 6 C, and to 4 Mo of the surface; its own record has a doubt; its sort is unchecked against measurements", "r²SCAN": 279.92, "RPBE": 279.9, "PBEsol": 279.88}, {"member": "Ru(EtCp)(dmpd)", "note": "3d5/2 of Ru in Ru(EtCp)(dmpd), bonded to 7 C, and to 3 Mo of the surface; its own record has a doubt; its sort is unchecked against measurements", "r²SCAN": 279.9, "RPBE": 279.89, "PBEsol": 279.88}, {"member": "Ru(acac)3", "note": "3d5/2 of Ru in Ru(acac)3, bonded to 5 O, and to 2 Mo of the surface; its own record has a doubt; its sort is unchecked against measurements", "r²SCAN": 280.33, "RPBE": 280.22, "PBEsol": 280.23}], "agreement": {"margin": 0.1, "all methods": {"on_each_member's_sign": {"agree": 9, "disagree": 0}, "on_each_pair's_order": {"agree": 32, "disagree": 0, "too_close_to_tell": 4}}, "RPBE against r²SCAN": {"on_each_member's_sign": {"agree": 9, "disagree": 0}, "on_each_pair's_order": {"agree": 33, "disagree": 0, "too_close_to_tell": 3}, "mean_difference": -0.0567, "mean_absolute_difference_as_percent_of_the_mean_size": 0.0, "mean_absolute_difference_in_changes_between_members_as_percent_of_their_mean_size": 13.9}, "PBEsol against r²SCAN": {"on_each_member's_sign": {"agree": 9, "disagree": 0}, "on_each_pair's_order": {"agree": 32, "disagree": 0, "too_close_to_tell": 4}, "mean_difference": -0.0856, "mean_absolute_difference_as_percent_of_the_mean_size": 0.0, "mean_absolute_difference_in_changes_between_members_as_percent_of_their_mean_size": 15.8}}}, {"quantity": "shift of the named atom's line from the free molecule's, in eV", "methods_and_checks": ["Plane-wave PAW DFT in VASP 6.6.1, as the difference of total energies with and without a core hole, corrected on a surface for the hole's periodic images. Each functional takes the same structure, which r²SCAN+rVV10 in our DFT code relaxed, mostly from a learned potential's proposal. Each element's binding energies are tied to one measured line, so the functionals' agreement on their size shows little, and it's their changes between members that test them. The runs have a frozen core, and on our test molecules r²SCAN's 2p shifts of Al, Si, P and S were on average 6 to 7% larger than all-electron PySCF's, by up to 0.6 eV, and some metals' were off by as large a share or more. A small shift whose initial- and final-state parts nearly cancel can be off by a larger one. A member with unlike atoms of an element gives the sort that its note names. Unless the quantity names an element, that atom can be of another element from one member to the next, as the one that binds comes first. Outside metals each face has its own zero, its vacuum level, so a change of binding energy between faces includes that of their potentials, and spectra wouldn't show it as it stands. Members can differ in their site and coverage, and their own records have the known errors."], "members": [{"member": "RuO4", "note": "3d5/2 of Ru in RuO4, bonded to 4 O; counted from free RuO4's Ru bonded to 4 O; its own record has a doubt; its sort is unchecked against measurements", "r²SCAN": -9.97, "RPBE": -9.65, "PBEsol": -9.37}, {"member": "RuCp2", "note": "3d5/2 of Ru in RuCp2, bonded to 6 C, and to 4 Mo of the surface; counted from free RuCp2's Ru bonded to 10 C; its own record has a doubt; its sort is unchecked against measurements", "r²SCAN": -1.37, "RPBE": -1.45, "PBEsol": -1.22}, {"member": "Ru(chd)(CO)3", "note": "3d5/2 of Ru in Ru(chd)(CO)3, bonded to 7 C, and to Mo of the surface; counted from free Ru(chd)(CO)3's Ru bonded to 7 C; its sort is unchecked against measurements", "r²SCAN": -2.09, "RPBE": -2.12, "PBEsol": -1.91}, {"member": "RuCpEt(CO)2", "note": "3d5/2 of Ru in RuCpEt(CO)2, bonded to 8 C, and to Mo of the surface; counted from free RuCpEt(CO)2's Ru bonded to 8 C; its sort is unchecked against measurements", "r²SCAN": -2.06, "RPBE": -2.08, "PBEsol": -1.85}, {"member": "Ru(dmbd)(CO)3", "note": "3d5/2 of Ru in Ru(dmbd)(CO)3, bonded to 7 C, and to Mo of the surface; counted from free Ru(dmbd)(CO)3's Ru bonded to 7 C; its sort is unchecked against measurements", "r²SCAN": -2.09, "RPBE": -2.11, "PBEsol": -1.9}, {"member": "Ru(C6H6)(chd)", "note": "3d5/2 of Ru in Ru(C6H6)(chd), bonded to 5 C, and to 4 Mo of the surface; counted from free Ru(C6H6)(chd)'s Ru bonded to 10 C; its own record has a doubt; its sort is unchecked against measurements", "r²SCAN": -1.1, "RPBE": -1.22, "PBEsol": -0.99}, {"member": "Ru(EtCp)2", "note": "3d5/2 of Ru in Ru(EtCp)2, bonded to 6 C, and to 4 Mo of the surface; counted from free Ru(EtCp)2's Ru bonded to 10 C; its own record has a doubt; its sort is unchecked against measurements", "r²SCAN": -0.93, "RPBE": -1.03, "PBEsol": -0.81}, {"member": "Ru(EtCp)(dmpd)", "note": "3d5/2 of Ru in Ru(EtCp)(dmpd), bonded to 7 C, and to 3 Mo of the surface; counted from free Ru(EtCp)(dmpd)'s Ru bonded to 10 C; its own record has a doubt; its sort is unchecked against measurements", "r²SCAN": -1.08, "RPBE": -1.17, "PBEsol": -0.91}], "agreement": {"margin": 0.1, "all methods": {"on_each_member's_sign": {"agree": 8, "disagree": 0}, "on_each_pair's_order": {"agree": 23, "disagree": 0, "too_close_to_tell": 5}}, "RPBE against r²SCAN": {"on_each_member's_sign": {"agree": 8, "disagree": 0}, "on_each_pair's_order": {"agree": 24, "disagree": 0, "too_close_to_tell": 4}, "mean_difference": -0.0175, "mean_absolute_difference_as_percent_of_the_mean_size": 3.8, "mean_absolute_difference_in_changes_between_members_as_percent_of_their_mean_size": 5.2}, "PBEsol against r²SCAN": {"on_each_member's_sign": {"agree": 8, "disagree": 0}, "on_each_pair's_order": {"agree": 23, "disagree": 0, "too_close_to_tell": 5}, "mean_difference": 0.216, "mean_absolute_difference_as_percent_of_the_mean_size": 8.4, "mean_absolute_difference_in_changes_between_members_as_percent_of_their_mean_size": 5.6}}}, {"quantity": "O 1s binding energy from the Fermi level, in eV", "methods_and_checks": ["Plane-wave PAW DFT in VASP 6.6.1, as the difference of total energies with and without a core hole, corrected on a surface for the hole's periodic images. Each functional takes the same structure, which r²SCAN+rVV10 in our DFT code relaxed, mostly from a learned potential's proposal. Each element's binding energies are tied to one measured line, so the functionals' agreement on their size shows little, and it's their changes between members that test them. The runs have a frozen core, and on our test molecules r²SCAN's 2p shifts of Al, Si, P and S were on average 6 to 7% larger than all-electron PySCF's, by up to 0.6 eV, and some metals' were off by as large a share or more. A small shift whose initial- and final-state parts nearly cancel can be off by a larger one. A member with unlike atoms of an element gives the sort that its note names. Unless the quantity names an element, that atom can be of another element from one member to the next, as the one that binds comes first. Outside metals each face has its own zero, its vacuum level, so a change of binding energy between faces includes that of their potentials, and spectra wouldn't show it as it stands. Members can differ in their site and coverage, and their own records have the known errors."], "members": [{"member": "RuO4", "note": "1s of O in RuO4, bonded to Ru, and to 3 Mo of the surface; its own record has a doubt; its sort is unchecked against measurements", "r²SCAN": 530.86, "RPBE": 530.92, "PBEsol": 531.17}, {"member": "Ru(chd)(CO)3", "note": "1s of O in Ru(chd)(CO)3, bonded to C, and to 2 Mo of the surface; its sort is unchecked against measurements", "r²SCAN": 531.33, "RPBE": 531.37, "PBEsol": 531.55}, {"member": "RuCpEt(CO)2", "note": "1s of O in RuCpEt(CO)2, bonded to C, and to 2 Mo of the surface; its sort is unchecked against measurements", "r²SCAN": 531.38, "RPBE": 531.41, "PBEsol": 531.6}, {"member": "Ru(dmbd)(CO)3", "note": "1s of O in Ru(dmbd)(CO)3, bonded to C, and to 2 Mo of the surface; its sort is unchecked against measurements", "r²SCAN": 531.32, "RPBE": 531.36, "PBEsol": 531.54}, {"member": "Ru(acac)3", "note": "1s of O in Ru(acac)3, bonded to C, and to 3 Mo of the surface; its own record has a doubt; its sort is unchecked against measurements", "r²SCAN": 532.02, "RPBE": 532.06, "PBEsol": 532.28}], "agreement": {"margin": 0.1, "all methods": {"on_each_member's_sign": {"agree": 5, "disagree": 0}, "on_each_pair's_order": {"agree": 7, "disagree": 0, "too_close_to_tell": 3}}, "RPBE against r²SCAN": {"on_each_member's_sign": {"agree": 5, "disagree": 0}, "on_each_pair's_order": {"agree": 7, "disagree": 0, "too_close_to_tell": 3}, "mean_difference": 0.042, "mean_absolute_difference_as_percent_of_the_mean_size": 0.0, "mean_absolute_difference_in_changes_between_members_as_percent_of_their_mean_size": 2.5}, "PBEsol against r²SCAN": {"on_each_member's_sign": {"agree": 5, "disagree": 0}, "on_each_pair's_order": {"agree": 7, "disagree": 0, "too_close_to_tell": 3}, "mean_difference": 0.246, "mean_absolute_difference_as_percent_of_the_mean_size": 0.0, "mean_absolute_difference_in_changes_between_members_as_percent_of_their_mean_size": 9.2}}}, {"quantity": "shift from the substrate's own line, of a surface atom that the species has changed, in eV", "methods_and_checks": ["Plane-wave PAW DFT in VASP 6.6.1, as the difference of total energies with and without a core hole, corrected on a surface for the hole's periodic images. Each functional takes the same structure, which r²SCAN+rVV10 in our DFT code relaxed, mostly from a learned potential's proposal. Each element's binding energies are tied to one measured line, so the functionals' agreement on their size shows little, and it's their changes between members that test them. The runs have a frozen core, and on our test molecules r²SCAN's 2p shifts of Al, Si, P and S were on average 6 to 7% larger than all-electron PySCF's, by up to 0.6 eV, and some metals' were off by as large a share or more. A small shift whose initial- and final-state parts nearly cancel can be off by a larger one. A member with unlike atoms of an element gives the sort that its note names. Unless the quantity names an element, that atom can be of another element from one member to the next, as the one that binds comes first. Outside metals each face has its own zero, its vacuum level, so a change of binding energy between faces includes that of their potentials, and spectra wouldn't show it as it stands. Members can differ in their site and coverage, and their own records have the known errors."], "members": [{"member": "RuO4", "note": "3d5/2 of surface Mo bonded to 10 Mo, and to O of the species; its own record has a doubt; its sort is unchecked against measurements", "r²SCAN": -0.01, "RPBE": -0.04, "PBEsol": -0.03}, {"member": "RuCp2", "note": "3d5/2 of surface Mo bonded to 10 Mo, and to 3 C of the species; its own record has a doubt; its sort is unchecked against measurements", "r²SCAN": -0.2, "RPBE": -0.2, "PBEsol": -0.2}, {"member": "Ru(chd)(CO)3", "note": "3d5/2 of surface Mo bonded to 10 Mo, and to O and C of the species; its sort is unchecked against measurements", "r²SCAN": -0.04, "RPBE": -0.05, "PBEsol": -0.05}, {"member": "RuCpEt(CO)2", "note": "3d5/2 of surface Mo bonded to 10 Mo, and to C of the species; its sort is unchecked against measurements", "r²SCAN": -0.34, "RPBE": -0.34, "PBEsol": -0.35}, {"member": "Ru(dmbd)(CO)3", "note": "3d5/2 of surface Mo bonded to 10 Mo, and to O and C of the species; its sort is unchecked against measurements", "r²SCAN": -0.04, "RPBE": -0.06, "PBEsol": -0.06}, {"member": "Ru(C6H6)(chd)", "note": "3d5/2 of surface Mo bonded to 10 Mo, and to 2 C of the species; its own record has a doubt; its sort is unchecked against measurements", "r²SCAN": -0.22, "RPBE": -0.23, "PBEsol": -0.23}, {"member": "Ru(EtCp)2", "note": "3d5/2 of surface Mo bonded to 10 Mo, and to 2 C of the species; its own record has a doubt; its sort is unchecked against measurements", "r²SCAN": -0.19, "RPBE": -0.21, "PBEsol": -0.21}, {"member": "Ru(EtCp)(dmpd)", "note": "3d5/2 of surface Mo bonded to 10 Mo, and to C and Ru of the species; its own record has a doubt; its sort is unchecked against measurements", "r²SCAN": -0.1, "RPBE": -0.11, "PBEsol": -0.11}, {"member": "Ru(acac)3", "note": "3d5/2 of surface Mo bonded to 10 Mo, and to 2 O and Ru of the species; its own record has a doubt; its sort is unchecked against measurements", "r²SCAN": 0.21, "RPBE": 0.2, "PBEsol": 0.21}], "agreement": {"margin": 0.1, "all methods": {"on_each_member's_sign": {"agree": 5, "disagree": 0, "too_close_to_tell": 4}, "on_each_pair's_order": {"agree": 25, "disagree": 0, "too_close_to_tell": 11}}, "RPBE against r²SCAN": {"on_each_member's_sign": {"agree": 5, "disagree": 0, "too_close_to_tell": 4}, "on_each_pair's_order": {"agree": 25, "disagree": 0, "too_close_to_tell": 11}, "mean_difference": -0.0122, "mean_absolute_difference_as_percent_of_the_mean_size": 8.1, "mean_absolute_difference_in_changes_between_members_as_percent_of_their_mean_size": 6.1}, "PBEsol against r²SCAN": {"on_each_member's_sign": {"agree": 5, "disagree": 0, "too_close_to_tell": 4}, "on_each_pair's_order": {"agree": 25, "disagree": 0, "too_close_to_tell": 11}, "mean_difference": -0.0111, "mean_absolute_difference_as_percent_of_the_mean_size": 7.4, "mean_absolute_difference_in_changes_between_members_as_percent_of_their_mean_size": 4.8}}}, {"quantity": "C 1s binding energy from the Fermi level, in eV", "methods_and_checks": ["Plane-wave PAW DFT in VASP 6.6.1, as the difference of total energies with and without a core hole, corrected on a surface for the hole's periodic images. Each functional takes the same structure, which r²SCAN+rVV10 in our DFT code relaxed, mostly from a learned potential's proposal. Each element's binding energies are tied to one measured line, so the functionals' agreement on their size shows little, and it's their changes between members that test them. The runs have a frozen core, and on our test molecules r²SCAN's 2p shifts of Al, Si, P and S were on average 6 to 7% larger than all-electron PySCF's, by up to 0.6 eV, and some metals' were off by as large a share or more. A small shift whose initial- and final-state parts nearly cancel can be off by a larger one. A member with unlike atoms of an element gives the sort that its note names. Unless the quantity names an element, that atom can be of another element from one member to the next, as the one that binds comes first. Outside metals each face has its own zero, its vacuum level, so a change of binding energy between faces includes that of their potentials, and spectra wouldn't show it as it stands. Members can differ in their site and coverage, and their own records have the known errors."], "members": [{"member": "RuCp2", "note": "1s of C in RuCp2, bonded to H and 2 C, and to 2 Mo of the surface; its own record has a doubt; its sort is unchecked against measurements", "r²SCAN": 284.11, "RPBE": 284.18, "PBEsol": 284.31}, {"member": "Ru(chd)(CO)3", "note": "1s of C in Ru(chd)(CO)3, bonded to O and Ru, and to 3 Mo of the surface; its sort is unchecked against measurements", "r²SCAN": 284.73, "RPBE": 284.8, "PBEsol": 285.01}, {"member": "RuCpEt(CO)2", "note": "1s of C in RuCpEt(CO)2, bonded to O and Ru, and to 3 Mo of the surface; its sort is unchecked against measurements", "r²SCAN": 284.64, "RPBE": 284.72, "PBEsol": 284.93}, {"member": "Ru(dmbd)(CO)3", "note": "1s of C in Ru(dmbd)(CO)3, bonded to O and Ru, and to 3 Mo of the surface; its sort is unchecked against measurements", "r²SCAN": 284.7, "RPBE": 284.77, "PBEsol": 284.98}, {"member": "Ru(C6H6)(chd)", "note": "1s of C in Ru(C6H6)(chd), bonded to H and 2 C, and to 2 Mo of the surface; its own record has a doubt; its sort is unchecked against measurements", "r²SCAN": 284.32, "RPBE": 284.35, "PBEsol": 284.49}, {"member": "Ru(EtCp)2", "note": "1s of C in Ru(EtCp)2, bonded to H and 2 C, and to 3 Mo of the surface; its own record has a doubt; its sort is unchecked against measurements", "r²SCAN": 284.44, "RPBE": 284.51, "PBEsol": 284.64}, {"member": "Ru(EtCp)(dmpd)", "note": "1s of C in Ru(EtCp)(dmpd), bonded to 2 H and C, and to 3 Mo of the surface; its own record has a doubt; its sort is unchecked against measurements", "r²SCAN": 284.34, "RPBE": 284.38, "PBEsol": 284.48}, {"member": "Ru(acac)3", "note": "1s of C in Ru(acac)3, bonded to O and 2 C, and to Mo of the surface; the mean of 2 at 285.21 and 2 at 285.43 in r²SCAN; its own record has a doubt; its sort is unchecked against measurements", "r²SCAN": 285.32, "RPBE": 285.34, "PBEsol": 285.5}], "agreement": {"margin": 0.1, "all methods": {"on_each_member's_sign": {"agree": 8, "disagree": 0}, "on_each_pair's_order": {"agree": 23, "disagree": 0, "too_close_to_tell": 5}}, "RPBE against r²SCAN": {"on_each_member's_sign": {"agree": 8, "disagree": 0}, "on_each_pair's_order": {"agree": 23, "disagree": 0, "too_close_to_tell": 5}, "mean_difference": 0.0563, "mean_absolute_difference_as_percent_of_the_mean_size": 0.0, "mean_absolute_difference_in_changes_between_members_as_percent_of_their_mean_size": 6.0}, "PBEsol against r²SCAN": {"on_each_member's_sign": {"agree": 8, "disagree": 0}, "on_each_pair's_order": {"agree": 23, "disagree": 0, "too_close_to_tell": 5}, "mean_difference": 0.218, "mean_absolute_difference_as_percent_of_the_mean_size": 0.1, "mean_absolute_difference_in_changes_between_members_as_percent_of_their_mean_size": 16.1}}}]}